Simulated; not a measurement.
{"formula": "In2AsP", "space_group": "R3m", "property": "Raman spectrum", "method": {"name": "harmonic modes at Γ, from force constants by displacements in r²SCAN+rVV10, and Born charges and Raman tensors by perturbation theory in r²SCAN, with Placzek's formula for a powder's areas at 532 nm and 300 K, off resonance", "program": "The DFT code, with our own scripts for the modes, their symmetries and their areas", "known_error": "In our tests on 40 insulators, half of 110 measured Raman lines were met within 1.4%, and nine in ten within 7%."}, "notes": ["Strongest means of largest area. Widths aren't calculated, and a narrow line may stand taller.", "Only a few kinds of bond are examined in naming a mode's motion, so it may also stretch others."], "caution": "Some of these results are doubtful; see the notes after them.", "structure": {"cell": {"a": 4.23, "c": 20.728}, "sites": [["In", "3a", 0, 0, 0], ["In", "3a", 0, 0, 0.4955], ["As", "3a", 0, 0, 0.6224], ["P", "3a", 0, 0, 0.1231]], "relaxed_in": "r²SCAN+rVV10", "starting_structure": "a calculated one from the Alexandria database"}, "values": {"lines_allowed_by_symmetry": 6, "strongest_line_cm-1": null, "strongest_line_percent_of_area": null, "strongest_line_efficiency_1e-9_per_cm_per_sr": null, "total_efficiency_1e-9_per_cm_per_sr": null, "lines": [{"frequency_cm-1": 47, "symmetry": "E", "area_percent_of_strongest": null, "kinetic_energy_and_motion": "In 75%, As 15%"}, {"frequency_cm-1": 160, "symmetry": "A1", "area_percent_of_strongest": null, "kinetic_energy_and_motion": "In 95%"}, {"frequency_cm-1": 216, "symmetry": "A1", "area_percent_of_strongest": null, "kinetic_energy_and_motion": "As 74%, In 26%; stretches In–As"}, {"frequency_cm-1": 221, "symmetry": "E", "area_percent_of_strongest": null, "kinetic_energy_and_motion": "As 62%, In 38%; stretches In–As"}, {"frequency_cm-1": 293, "symmetry": "E", "area_percent_of_strongest": null, "kinetic_energy_and_motion": "P 81%, In 19%; stretches In–P"}, {"frequency_cm-1": 309, "symmetry": "A1", "area_percent_of_strongest": null, "kinetic_energy_and_motion": "P 89%; stretches In–P"}], "optical_modes_by_where_symmetry_allows_them": {"Raman and infrared": "3A1 + 3E"}, "mean_electronic_permittivity": 11.07}, "ground_state": {"method": "r²SCAN+rVV10", "program": "dft", "energy_above_hull_meV_per_atom": 6, "magnetic_order": "none"}, "notes_on_the_results": {"notes": ["In r²SCAN+rVV10 the least direct gap is only 0.52 eV, under our limit of 0.7 eV, below which a response of third order depends strongly on the gap, and may not be converged. So the lines' areas are unsettled, and nothing that rests on them counts as a value.", "Its lines under 50 cm⁻¹ aren't counted among the strongest, in the shares or in the efficiencies. They lie close to the laser's own line, and their areas go nearly as the inverse square of an unsure frequency. As calculated, and in percent of the strongest line above 50 cm⁻¹, the area is 1 at 47 cm⁻¹.", "By the unsettled areas, the line of largest area above 50 cm⁻¹, at 221 cm⁻¹ and of symmetry E, has an efficiency of 3440 × 10⁻⁹ per cm and steradian, and 42% of the area of all the transverse lines above 50 cm⁻¹. Together, they have 8134 × 10⁻⁹ per cm and steradian.", "For the three strongest lines above 50 cm⁻¹ by the unsettled areas, the sites with at least 15% of the kinetic energy are: As (62%) and In1 (38%) in the E line at 221 cm⁻¹; As (74%) and In2 (21%) in the A1 line at 216 cm⁻¹; In1 (52%) and In2 (43%) in the A1 line at 160 cm⁻¹. An element's sites are numbered in the structure's order.", "With a least direct gap of only 0.52 eV in r²SCAN+rVV10, the Raman strengths are rough, and in our test a gap of 1.2 eV gave ZnO the wrong strongest line. They grow fast as a gap narrows, so any error in the gap shows in them, and a laser of 2.33 eV that is near the real gap, or above it, gives other strengths, by resonance.", "Polar modes are given at their transverse frequencies, with only the Raman area that is scattered within about 15 cm⁻¹ of those. Their longitudinal and oblique waves scatter at other frequencies, up to 329 cm⁻¹, and are left out of the lines, the total and the shares.", "A separate calculation of its harmonic spectrum, by frozen waves, found no imaginary mode at its own wavevectors.", "The remaining notes are on the crystal's structure and ground state.", "At its size, the gap in r²SCAN+rVV10 is typically 20 to 40% too narrow, by our tests, and can be under half the real one."]}, "run_times": {"this_property": ["r²SCAN+rVV10 finite-difference Γ-point phonons with their ground state (4 atoms, 392 k-points): 22 s on 16 vCPUs (AMD EPYC).", "r²SCAN DFPT permittivity and Born charges with their ground state (4 atoms, 392 k-points, further k-points of its own for the field's response): 36 s on 16 vCPUs (AMD EPYC).", "r²SCAN DFPT Raman tensors and χ⁽²⁾ with their ground state (4 atoms, 6×6×6 k-mesh, 10×10×10 k-mesh for the density and further k-points of its own for the field's response): 6.0 min on 16 vCPUs (AMD EPYC).", "Together these used 1.8 vCPU-hours."]}}